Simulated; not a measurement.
{"formula": "Ag2GaAlSe4", "space_group": "I-4", "property": "band gap's change with temperature", "method": {"name": "the non-adiabatic theory of Allen, Heine and Cardona, with r²SCAN's electrons and harmonic phonons from displaced atoms in a supercell, and a learned potential's thermal expansion", "program": "VASP 6.6.1, with our DFT code for the Born charges, the electronic permittivity and the expansion's effect on the gap; UPET 0.3.1 for the learned potentials; phonopy 4.13.0 to test the phonons; and our own scripts for the force constants, the longest polar waves, Fröhlich's estimate and the expansion", "known_error": "In our tests on tetrahedral group IV, III–V and II–VI semiconductors, 12 slopes near 300 K were typically 12% off measurement, mostly too gentle, and 15 zero-point shifts 40% off (most against the values in Miglio et al., arXiv:2011.12765), mostly too large in size, but other crystals may err far more: in LiH the method missed nearly all of the gap's measured fall from 0 to 300 K."}, "notes": ["Each shift, and each change of the cell, is from the static crystal, whose atoms are at rest. A band edge's shift is positive upward in energy. The edges' wave vectors are the ground state's, and a real or warm crystal may order its valleys otherwise. Excitons, spin–orbit coupling and the phonons' anharmonicity are left out.", "The thermal expansion is by the quasi-harmonic approximation to first order, in the learned potential PET-OMAD, on a structure that the potential relaxed and DFT didn't. Its strains are put on the cell that is given, and DFT gives their effect on the gap.", "Such potentials' expansions are typically 10 to 20% off measurement, and sometimes far more, and they often err on which axis expands more.", "The phonons were calculated in one supercell, of 64 atoms and with one wave vector for its electrons, and interpolated to a mesh of 16×16×16, with a correction for longer polar waves.", "The interpolation has the atoms' dipoles but not their quadrupoles, which overstates the piezoelectric coupling to sound, and can steepen the gap's fall by a few hundredths of a meV/K.", "The vibrations are calculated without rVV10, in the cell that was relaxed with it.", "The real gap of some compounds of Ag widens with warming. If this is such a crystal, even the slope's sign may be wrong. After our tests, and with our DFT code, this method gave PbTe +0.03 meV/K in all and −0.08 at a fixed lattice, against a measured +0.3 to +0.5 (quoted in arXiv:1809.02643).", "Fröhlich's binding, αħω, is what the field of the polar phonons alone would give a carrier at its band edge, and is only for comparison. Its mass is the square of the mean of √m over directions and over the edge's bands, a polar phonon's energy from the edge.", "The gap at 300 K is the ground state's gap plus the shift, so it has that gap's error.", "The remaining notes are on the crystal's structure and ground state.", "r²SCAN+rVV10 puts Cu's and Ag's filled d levels too high, so such a compound's gap is typically 0.6 to 1.1 eV too narrow, and can close."], "caution": "Some of these results are doubtful; see the notes after them.", "values": {"slope_at_300_K_meV_per_K": -0.21, "zero_point_shift_meV": -68, "shift_at_300_K_meV": -98, "change_from_0_to_300_K_meV": -30, "band_gap_at_300_K_in_r²SCAN+rVV10_eV": 1.2, "by_vibrations_at_a_fixed_lattice": {"slope_at_300_K_meV_per_K": -0.13, "zero_point_shift_meV": -52, "shift_at_300_K_meV": -69}, "by_thermal_expansion": {"slope_at_300_K_meV_per_K": -0.08, "zero_point_shift_meV": -15, "shift_at_300_K_meV": -29}, "valence_edge_at_a_fixed_lattice": {"at": "Γ", "slope_at_300_K_meV_per_K": 0.01, "zero_point_shift_meV": 29, "shift_at_300_K_meV": 19}, "conduction_edge_at_a_fixed_lattice": {"at": "Γ", "slope_at_300_K_meV_per_K": -0.13, "zero_point_shift_meV": -23, "shift_at_300_K_meV": -50}, "frohlich_coupling": {"hole": 0.68, "electron": 0.33}, "frohlich_binding_meV": {"hole": 19, "electron": 9}, "frohlich_mass_m_e": {"hole": 0.59, "electron": 0.14}, "mean_electronic_permittivity": 6.8, "mean_static_permittivity": 9.3, "mean_polar_phonon_meV": 28, "mean_phonon_meV": 19, "rms_displacement_along_one_axis_pm": {"Al": {"0 K": 5.3, "300 K": 11.2}, "Ga": {"0 K": 4.5, "300 K": 11.5}, "Se": {"0 K": 4.6, "300 K": 12.6}, "Ag": {"0 K": 5.6, "300 K": 18.5}}, "volume_change_in_a_learned_potential_percent": {"0 K": 0.48, "300 K": 0.92}, "axes_change_at_300_K_in_a_learned_potential_percent": {"a": 0.44, "c": 0.03}}, "structure": {"cell": {"a": 5.985, "c": 10.886}, "sites": [["Ag", "2a", 0, 0, 0], ["Ag", "2c", 0, 0.5, 0.25], ["Ga", "2b", 0, 0, 0.5], ["Al", "2d", 0, 0.5, 0.75], ["Se", "8g", 0.2163, 0.2509, 0.6259]], "relaxed_in": "r²SCAN+rVV10", "starting_structure": "a calculated one from the Open Quantum Materials Database"}, "ground_state": {"method": "r²SCAN+rVV10", "program": "our DFT code", "energy_above_hull_meV_per_atom": 1, "band_gap_eV": 1.3, "magnetic_order": "none"}, "notes_on_the_results": {"notes": ["A second learned potential, PET-MAD, gives its own expansion, likewise of a structure that it relaxed, which moves the gap by −12 meV at 0 K and −15 meV at 300 K, with a slope of −0.036 meV/K.", "Halving that mesh moves the shifts at 0 and 300 K by 10 and 2 meV, and the slope by 0.04 meV/K.", "Ag moves so far that anharmonicity, which is left out, probably matters at 300 K.", "In VASP's runs for the vibrations, the gap between the wave vectors of the ground state's edges is 1.32 eV before any shift."]}, "run_times": {"this_property": ["Our DFT code, r²SCAN single point (8 atoms, 128 k-points): 13 s on 4 vCPUs (AMD EPYC).", "Our DFT code, r²SCAN DFPT permittivity and Born charges with their ground state (8 atoms, 128 k-points, further k-points of its own for the field's response): 2.1 min on 4 vCPUs (Intel Xeon 6975P-C).", "The learned potential PET-OMAD, relaxation, and quasi-harmonic phonons in supercells (8-atom unit cell): 81 s on 4 vCPUs (Intel Xeon).", "Our DFT code, r²SCAN+rVV10 single point, 7 runs (8 atoms, 200 k-points): 10 to 13 s each on 4 vCPUs (AMD EPYC), summing to 81 s.", "Our DFT code, r²SCAN+rVV10 single point with band energies, 8 runs (8 atoms, 4×4×4 k-mesh): from 11 s to 13 s (both of those: bands at 44 k-points) on 4 vCPUs (AMD EPYC), summing to 94 s.", "The learned potential PET-MAD, relaxation, and quasi-harmonic phonons in supercells (8-atom unit cell): 2.3 min on 4 vCPUs (Intel Xeon)."]}}